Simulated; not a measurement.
{"material": "amorphous Hf₁O₁.₇₁N₀.₁₉ on monolayer WSe₂", "family": "amorphous insulators on monolayer channels", "design": {"channel": "WSe2", "host": "Hf", "guest": null, "share": 0.3, "nitrogen": 0.1}, "what": "one periodic stack of amorphous Hf₁O₁.₇₁N₀.₁₉ and monolayer WSe₂, with two interfaces", "formula": "Hf41W12H8N8O74Se24", "method": "A stack is periodic, with one perfect trigonal prismatic sheet of 12 formula units between the two faces of a film of the insulator. The film was melted and quenched alone by the learned potential PET-MAD, with every mass set to 25 u, and four hydrogens on each face, which extra anions balance (two H₂O in an oxide). Restraints kept it within 21 Å, the anions apart, and each hydrogen on an anion near its face. That potential, with D3's dispersion, laid the sheet on the film and set the stack's height. Then r²SCAN+rVV10 relaxed its atoms for up to about eight steps at Γ, and r²SCAN at one other k-point lined up the sheet and the film's middle by the potentials at their atoms. The insulator's edges are medians over 6 cells of the glass alone, which PET-MAD quenched and r²SCAN relaxed. They are from PBE0 with 1/ε∞ of exact exchange, in one snapshot of PET-MAD's zero-point and 300 K vibrations. The sheet is cut from the 2H crystal, as r²SCAN+rVV10 relaxes that. Its edges are the free sheet's in HSE06, each moved as spin–orbit coupling moves r²SCAN's. The code is our DFT code, but for the crystal, the spin–orbit shifts and the glass's ε∞, which are VASP's.", "check_against_measurements": {"summary": "This method failed its check, against 20 barriers for holes by photoemission on MoS₂ and WS₂ of one or more layers. A change of insulator was 1.31 eV off (root mean square), where 0.5 was allowed and predicting no change gives 1.28. The values were 1.0 eV off, and the worst, one each of TiO₂ and ZnO, 2.5 eV. Three changes of channel on silica were 0.95 eV off, against 0.57. Six conduction edges by internal photoemission were from 0.4 eV too low to 1.4 eV too high. These figures are from before hydrogen was tethered to the anions in the melt. The channel's gap, which the barrier for electrons subtracts, is unchecked, as are the density, the permittivity and the bonds.", "properties": {}}, "caveats": ["The barriers rest on the dipoles of the film's faces, which the potential and the assumed amount of hydrogen set, and the standard errors leave that out. The potential feels no long-range field, and nothing keeps a film unpolarised. So a stack's barriers are for the film's middle, between faces whose own can differ by 2 eV. An insulator that is grown on a sheet may meet it quite differently, and its screening of the sheet's gap isn't included.", "A stack has a gap if r²SCAN gives it over 0.3 eV at its one k-point. The others are averaged in, and the mean is unsound if they are the majority.", "By our own rule, a cell is partly crystallised if its cations' strongest Bragg peak is over half a perfect crystal's. Glassy ones have 0.15 to 0.4 of it, and some lie between.", "The hybrid's gaps of these glasses can miss those of real films by about 2 eV either way. Silica's is 9.9 eV against a measured 8.9 (Afanas'ev and Stesmans, 2000).", "The quick quench leaves defects in some films, such as molecules of water, or silicon with under four anions."], "this_stack": {"electron_barrier_ev": 2.224, "hole_barrier_ev": 1.308, "r2scan_gap_at_one_k_point_ev": 2.078}, "mean_of_all_stacks": {"electron_barrier_ev": 1.568, "hole_barrier_ev": 1.964, "percent_with_a_gap": 100.0}, "partly_crystallised": false, "strongest_bragg_peak_of_the_cations": 0.226, "closest_pair_across_without_hydrogen": {"atoms": "Se–O", "angstrom": 3.14}, "hydrogens_on_no_anion": 0, "quench_ps": 13.8, "structure_from_learned_potential": {"lattice_angstrom": [[11.424, 0.0, 0.0], [-5.712, 9.894, 0.0], [0.0, 0.0, 26.514]], "sites_fractional": [["W", 0.1654, 0.6745, 0.0659], ["Se", 0.8319, 0.341, 0.0029], ["Se", 0.8313, 0.3409, 0.1281], ["W", 0.333, 0.0074, 0.0664], ["Se", 0.9984, 0.6745, 0.0032], ["Se", 0.9977, 0.6733, 0.1284], ["W", 0.1649, 0.1752, 0.0664], ["Se", 0.8318, 0.8405, 0.0029], ["Se", 0.8302, 0.8412, 0.1281], ["W", 0.3318, 0.5086, 0.066], ["Se", 0.9991, 0.1746, 0.003], ["Se", 0.9977, 0.1741, 0.1284], ["W", 0.497, 0.84, 0.0655], ["Se", 0.1651, 0.5079, 0.0031], ["Se", 0.1647, 0.5075, 0.1287], ["W", 0.4987, 0.3411, 0.0661], ["Se", 0.1651, 0.0073, 0.0052], ["Se", 0.1645, 0.0072, 0.1287], ["W", 0.6645, 0.6741, 0.0656], ["Se", 0.3317, 0.3416, 0.0041], ["Se", 0.332, 0.3417, 0.1288], ["W", 0.832, 0.0075, 0.0653], ["Se", 0.498, 0.674, 0.0027], ["Se", 0.4985, 0.6747, 0.1285], ["W", 0.6647, 0.1748, 0.0655], ["Se", 0.3312, 0.8411, 0.003], ["Se", 0.3317, 0.8405, 0.1288], ["W", 0.831, 0.5075, 0.0656], ["Se", 0.4979, 0.1742, 0.0031], ["Se", 0.4992, 0.1747, 0.1288], ["W", 0.9966, 0.8397, 0.0663], ["Se", 0.6644, 0.5071, 0.003], ["Se", 0.6652, 0.5083, 0.1285], ["W", 0.9987, 0.3413, 0.0658], ["Se", 0.6648, 0.0075, 0.0028], ["Se", 0.6643, 0.0071, 0.1273], ["O", 0.2894, 0.8802, 0.7022], ["O", 0.3782, 0.1757, 0.6203], ["Hf", 0.1049, 0.8923, 0.4138], ["Hf", 0.31, 0.7679, 0.4025], ["O", 0.6106, 0.8583, 0.52], ["O", 0.2441, 0.5767, 0.4247], ["O", 0.1091, 0.0188, 0.5987], ["O", 0.0186, 0.1858, 0.7506], ["O", 0.6312, 0.3778, 0.8322], ["Hf", 0.1062, 0.6104, 0.5992], ["O", 0.2606, 0.3413, 0.6901], ["N", 0.3049, 0.4061, 0.7975], ["O", 0.8412, 0.257, 0.71], ["Hf", 0.6041, 0.0747, 0.472], ["O", 0.6981, 0.1962, 0.5311], ["O", 0.4582, 0.7777, 0.3612], ["Hf", 0.7935, 0.8971, 0.4843], ["O", 0.1802, 0.967, 0.4906], ["O", 0.2345, 0.1121, 0.4076], ["O", 0.1911, 0.8396, 0.5858], ["N", 0.9971, 0.5491, 0.6665], ["Hf", 0.3166, 0.4479, 0.4215], ["O", 0.5367, 0.0826, 0.8506], ["O", 0.5745, 0.5913, 0.5513], ["Hf", 0.6915, 0.7581, 0.6776], ["O", 0.7396, 0.277, 0.619], ["O", 0.505, 0.4837, 0.4], ["O", 0.3749, 0.306, 0.464], ["Hf", 0.4688, 0.6962, 0.5493], ["O", 0.9412, 0.8128, 0.2348], ["O", 0.8731, 0.1094, 0.5144], ["O", 0.3779, 0.7458, 0.7486], ["O", 0.2465, 0.3472, 0.3603], ["Hf", 0.5495, 0.1808, 0.5858], ["O", 0.3371, 0.4349, 0.6001], ["Hf", 0.9729, 0.3252, 0.7668], ["Hf", 0.8635, 0.2174, 0.5704], ["O", 0.4827, 0.7619, 0.8349], ["N", 0.2685, 0.655, 0.656], ["Hf", 0.9443, 0.1785, 0.4365], ["O", 0.4509, 0.0499, 0.5274], ["O", 0.6603, 0.392, 0.3755], ["O", 0.8311, 0.1684, 0.2309], ["N", 0.7721, 0.9143, 0.3081], ["O", 0.8962, 0.6855, 0.8409], ["O", 0.22, 0.8531, 0.3693], ["Hf", 0.6501, 0.2298, 0.7941], ["Hf", 0.7248, 0.5565, 0.5697], ["O", 0.3807, 0.2159, 0.7795], ["Hf", 0.2822, 0.8667, 0.5154], ["N", 0.2723, 0.6795, 0.5407], ["O", 0.1368, 0.9836, 0.8878], ["O", 0.1757, 0.0789, 0.6919], ["Hf", 0.0835, 0.8385, 0.8258], ["O", 0.5673, 0.3556, 0.5538], ["O", 0.8277, 0.2673, 0.8163], ["O", 0.3659, 0.2125, 0.3277], ["N", 0.9436, 0.629, 0.5616], ["Hf", 0.1714, 0.14, 0.4794], ["O", 0.3697, 0.529, 0.4988], ["Hf", 0.4184, 0.395, 0.5351], ["O", 0.6976, 0.4859, 0.6397], ["O", 0.8799, 0.9372, 0.6856], ["Hf", 0.4348, 0.6094, 0.7865], ["Hf", 0.8434, 0.0911, 0.6773], ["Hf", 0.4386, 0.3534, 0.8307], ["O", 0.8668, 0.802, 0.5248], ["O", 0.2547, 0.8403, 0.8298], ["O", 0.7727, 0.6548, 0.3348], ["O", 0.7118, 0.9949, 0.4349], ["O", 0.6482, 0.9081, 0.6968], ["Hf", 0.9407, 0.6168, 0.4828], ["O", 0.6835, 0.0743, 0.3431], ["Hf", 0.1462, 0.6667, 0.7169], ["Hf", 0.8027, 0.4162, 0.6741], ["O", 0.0522, 0.1365, 0.2736], ["N", 0.9807, 0.0185, 0.4499], ["O", 0.868, 0.3223, 0.3177], ["N", 0.1328, 0.3141, 0.4625], ["O", 0.7912, 0.7137, 0.7352], ["O", 0.5089, 0.6129, 0.714], ["O", 0.5366, 0.1548, 0.4171], ["Hf", 0.0013, 0.8831, 0.7203], ["O", 0.7402, 0.5345, 0.4791], ["O", 0.3403, 0.2359, 0.8899], ["O", 0.9867, 0.4783, 0.4714], ["O", 0.5512, 0.0493, 0.7581], ["O", 0.0902, 0.9894, 0.7851], ["Hf", 0.1523, 0.4921, 0.4985], ["Hf", 0.7537, 0.5728, 0.7927], ["O", 0.1097, 0.5165, 0.7637], ["Hf", 0.8578, 0.1193, 0.2998], ["Hf", 0.7127, 0.5942, 0.4046], ["O", 0.5796, 0.567, 0.8119], ["O", 0.4231, 0.8892, 0.4573], ["O", 0.791, 0.7372, 0.6178], ["Hf", 0.72, 0.2546, 0.3725], ["O", 0.0431, 0.4214, 0.5663], ["O", 0.231, 0.2323, 0.5475], ["O", 0.9796, 0.1689, 0.3627], ["Hf", 0.2146, 0.2205, 0.7515], ["Hf", 0.1709, 0.1585, 0.3385], ["O", 0.4594, 0.9972, 0.6302], ["O", 0.0528, 0.82, 0.6607], ["O", 0.0107, 0.2036, 0.6305], ["Hf", 0.3556, 0.538, 0.6619], ["Hf", 0.8857, 0.8262, 0.3029], ["O", 0.7552, 0.0574, 0.6134], ["Hf", 0.4528, 0.2742, 0.3936], ["Hf", 0.2604, 0.9812, 0.6445], ["Hf", 0.1924, 0.2121, 0.624], ["O", 0.0411, 0.7433, 0.7574], ["Hf", 0.4373, 0.8934, 0.8066], ["Hf", 0.9816, 0.8255, 0.5866], ["O", 0.7987, 0.2423, 0.4342], ["O", 0.7453, 0.4163, 0.748], ["O", 0.9251, 0.7184, 0.4202], ["Hf", 0.6524, 0.8826, 0.3697], ["Hf", 0.4501, 0.8537, 0.6776], ["O", 0.1493, 0.7508, 0.4591], ["O", 0.5161, 0.7215, 0.6271], ["O", 0.6996, 0.7662, 0.4217], ["O", 0.0457, 0.9444, 0.3457], ["H", 0.7708, 0.1106, 0.2051], ["H", 0.8695, 0.3676, 0.2869], ["H", 0.0671, 0.1329, 0.2381], ["H", 0.9621, 0.7618, 0.2114], ["H", 0.2129, 0.0804, 0.8848], ["H", 0.5239, 0.1023, 0.8847], ["H", 0.3345, 0.2686, 0.9231], ["H", 0.1314, 0.9652, 0.924]]}, "structure_after_r2scan": {"lattice_angstrom": [[11.424, 0.0, 0.0], [-5.712, 9.894, 0.0], [0.0, 0.0, 26.514]], "sites_fractional": [["W", 0.1622, 0.6928, 0.0653], ["Se", 0.8287, 0.3589, 0.002], ["Se", 0.8285, 0.359, 0.1284], ["W", 0.33, 0.0257, 0.066], ["Se", 0.995, 0.6929, 0.0024], ["Se", 0.9946, 0.6909, 0.1279], ["W", 0.1614, 0.1935, 0.066], ["Se", 0.8286, 0.8591, 0.0022], ["Se", 0.8272, 0.8594, 0.1288], ["W", 0.3288, 0.5268, 0.0656], ["Se", 0.9956, 0.1927, 0.0022], ["Se", 0.9951, 0.1925, 0.1287], ["W", 0.4941, 0.8581, 0.065], ["Se", 0.1618, 0.526, 0.0024], ["Se", 0.1616, 0.5258, 0.1284], ["W", 0.4954, 0.3588, 0.0655], ["Se", 0.1618, 0.0256, 0.0048], ["Se", 0.1615, 0.0256, 0.1289], ["W", 0.6617, 0.693, 0.0652], ["Se", 0.3284, 0.3599, 0.0033], ["Se", 0.329, 0.36, 0.1287], ["W", 0.8294, 0.026, 0.0652], ["Se", 0.4949, 0.6923, 0.002], ["Se", 0.4954, 0.6929, 0.1285], ["W", 0.662, 0.1932, 0.0652], ["Se", 0.3283, 0.8595, 0.0021], ["Se", 0.3287, 0.8584, 0.1287], ["W", 0.828, 0.5249, 0.065], ["Se", 0.4951, 0.1921, 0.0023], ["Se", 0.4961, 0.1929, 0.1288], ["W", 0.9931, 0.858, 0.0661], ["Se", 0.6613, 0.5255, 0.0022], ["Se", 0.6622, 0.5262, 0.1283], ["W", 0.9949, 0.3587, 0.0654], ["Se", 0.6619, 0.0258, 0.0023], ["Se", 0.661, 0.0249, 0.1274], ["O", 0.2893, 0.8762, 0.7024], ["O", 0.3787, 0.172, 0.6206], ["Hf", 0.1051, 0.8833, 0.4141], ["Hf", 0.3099, 0.7604, 0.4028], ["O", 0.6084, 0.8608, 0.5189], ["O", 0.244, 0.5692, 0.4245], ["O", 0.1111, 0.0146, 0.5981], ["O", 0.02, 0.1829, 0.75], ["O", 0.6329, 0.3758, 0.8322], ["Hf", 0.1073, 0.6045, 0.5993], ["O", 0.2624, 0.3375, 0.6891], ["N", 0.3072, 0.4043, 0.7967], ["O", 0.8425, 0.2539, 0.71], ["Hf", 0.6068, 0.0626, 0.474], ["O", 0.6975, 0.1905, 0.5316], ["O", 0.4578, 0.7696, 0.3613], ["Hf", 0.7931, 0.8904, 0.4838], ["O", 0.1754, 0.9559, 0.4918], ["O", 0.2346, 0.1031, 0.4087], ["O", 0.193, 0.834, 0.5858], ["N", 0.9991, 0.5458, 0.6667], ["Hf", 0.3185, 0.4424, 0.4205], ["O", 0.5374, 0.0798, 0.8505], ["O", 0.5764, 0.5888, 0.5504], ["Hf", 0.6931, 0.7546, 0.6771], ["O", 0.7414, 0.2736, 0.6186], ["O", 0.5066, 0.4768, 0.3994], ["O", 0.3764, 0.3004, 0.4638], ["Hf", 0.4714, 0.694, 0.5485], ["O", 0.947, 0.8181, 0.2338], ["O", 0.8684, 0.1026, 0.5137], ["O", 0.3804, 0.745, 0.749], ["O", 0.2455, 0.3402, 0.36], ["Hf", 0.5508, 0.177, 0.5857], ["O", 0.3389, 0.4324, 0.599], ["Hf", 0.9721, 0.3205, 0.7672], ["Hf", 0.8636, 0.212, 0.5705], ["O", 0.4844, 0.7603, 0.8355], ["N", 0.2695, 0.6505, 0.6571], ["Hf", 0.9465, 0.1729, 0.4365], ["O", 0.4511, 0.0436, 0.5279], ["O", 0.6631, 0.3853, 0.3773], ["O", 0.84, 0.16, 0.2303], ["N", 0.7729, 0.9074, 0.3086], ["O", 0.8954, 0.6821, 0.8412], ["O", 0.2204, 0.8456, 0.3693], ["Hf", 0.6488, 0.2264, 0.7933], ["Hf", 0.7268, 0.5545, 0.5688], ["O", 0.3818, 0.2136, 0.7797], ["Hf", 0.2833, 0.8609, 0.5155], ["N", 0.2749, 0.6734, 0.5411], ["O", 0.1374, 0.9828, 0.8866], ["O", 0.1766, 0.0752, 0.6915], ["Hf", 0.0827, 0.8339, 0.8254], ["O", 0.5686, 0.3525, 0.5542], ["O", 0.8252, 0.2612, 0.8159], ["O", 0.3681, 0.2064, 0.3293], ["N", 0.9468, 0.6241, 0.5607], ["Hf", 0.1731, 0.1324, 0.4801], ["O", 0.3732, 0.5258, 0.4977], ["Hf", 0.4206, 0.3919, 0.5344], ["O", 0.7005, 0.4832, 0.6392], ["O", 0.8807, 0.9334, 0.6851], ["Hf", 0.4372, 0.6085, 0.7865], ["Hf", 0.8449, 0.0872, 0.6775], ["Hf", 0.4404, 0.3525, 0.8302], ["O", 0.8616, 0.7934, 0.5257], ["O", 0.2541, 0.8359, 0.8298], ["O", 0.7749, 0.6485, 0.3342], ["O", 0.7139, 0.9874, 0.4337], ["O", 0.6496, 0.9047, 0.6968], ["Hf", 0.9424, 0.6067, 0.4822], ["O", 0.6855, 0.066, 0.3425], ["Hf", 0.1469, 0.6624, 0.7176], ["Hf", 0.804, 0.4127, 0.6739], ["O", 0.0534, 0.1239, 0.2743], ["N", 0.9807, 0.0122, 0.4509], ["O", 0.8714, 0.3139, 0.3215], ["N", 0.1353, 0.3066, 0.4625], ["O", 0.7918, 0.7099, 0.7351], ["O", 0.5099, 0.61, 0.7137], ["O", 0.5369, 0.1444, 0.4178], ["Hf", 0.001, 0.8787, 0.7199], ["O", 0.7418, 0.5282, 0.4795], ["O", 0.335, 0.2359, 0.8898], ["O", 0.9888, 0.4682, 0.4713], ["O", 0.5499, 0.0456, 0.7577], ["O", 0.0902, 0.9848, 0.7846], ["Hf", 0.1555, 0.4845, 0.4989], ["Hf", 0.754, 0.5692, 0.7927], ["O", 0.1078, 0.5126, 0.7648], ["Hf", 0.8611, 0.1129, 0.3007], ["Hf", 0.7139, 0.5866, 0.4043], ["O", 0.5806, 0.5649, 0.8113], ["O", 0.4224, 0.8822, 0.4572], ["O", 0.7932, 0.733, 0.6179], ["Hf", 0.7171, 0.2429, 0.374], ["O", 0.0445, 0.4161, 0.5665], ["O", 0.2355, 0.228, 0.5474], ["O", 0.9838, 0.1605, 0.363], ["Hf", 0.2158, 0.2171, 0.7506], ["Hf", 0.172, 0.1506, 0.3397], ["O", 0.4602, 0.9938, 0.6303], ["O", 0.0533, 0.8167, 0.6601], ["O", 0.0117, 0.1986, 0.6302], ["Hf", 0.3577, 0.534, 0.6611], ["Hf", 0.8871, 0.821, 0.3032], ["O", 0.7567, 0.0527, 0.6135], ["Hf", 0.4553, 0.2666, 0.3949], ["Hf", 0.2616, 0.9766, 0.6442], ["Hf", 0.1947, 0.2078, 0.6235], ["O", 0.0403, 0.7391, 0.7573], ["Hf", 0.4376, 0.8905, 0.8071], ["Hf", 0.9841, 0.8213, 0.5859], ["O", 0.7975, 0.2319, 0.435], ["O", 0.7444, 0.4125, 0.7473], ["O", 0.9256, 0.7098, 0.4201], ["Hf", 0.6518, 0.874, 0.3699], ["Hf", 0.4513, 0.8508, 0.6778], ["O", 0.1503, 0.7426, 0.4593], ["O", 0.5171, 0.7177, 0.6263], ["O", 0.6993, 0.7579, 0.4218], ["O", 0.0441, 0.9359, 0.3473], ["H", 0.7591, 0.111, 0.2105], ["H", 0.8987, 0.3803, 0.2953], ["H", 0.063, 0.1087, 0.2392], ["H", 0.9628, 0.7563, 0.2146], ["H", 0.2131, 0.0801, 0.8839], ["H", 0.5321, 0.0995, 0.8854], ["H", 0.3098, 0.2712, 0.9184], ["H", 0.1289, 0.9644, 0.9225]]}, "definitions": "The barrier for holes is the channel's valence edge less the insulator's, and that for electrons is the insulator's conduction edge less the channel's. By our own rule, the glass's valence edge passes over one filled level for every 20 anions, which in oxides usually puts it 0.2 to 0.7 eV under the highest, and with nitrogen can put it further. Its conduction edge passes over up to as many empty levels that are spread over fewer than ten atoms.", "run_times": ["r²SCAN and HSE06 on the channel in our DFT code, 2 runs (3 to 12 atoms): 24 to 45 s each on 16 vCPUs (AMD EPYC, Intel Xeon).", "melt, quench and vibrations of the glass with PET-MAD, 6 runs (99 atoms): 1,754 to 2,446 s each on 4 vCPUs (AMD EPYC).", "r²SCAN relaxation of the glass in our DFT code, 6 runs (99 atoms): 129 to 827 s each on 16 vCPUs (AMD EPYC, Intel Xeon).", "levels of the glass in our DFT code, once with HSE06 and twice with dielectric-dependent PBE0, 6 runs (99 atoms): 423 to 873 s each on 16 vCPUs (AMD EPYC, Intel Xeon).", "melt and quench of the film with PET-MAD, 16 runs (131 atoms): 1,026 to 1,591 s each on 4 vCPUs (AMD EPYC, Intel Xeon).", "relaxation of the sheet on the film with PET-MAD and D3, 16 runs (167 atoms): 331 to 886 s each on 4 vCPUs (AMD EPYC).", "r²SCAN+rVV10 relaxation of the stack in our DFT code, 16 runs (167 atoms): 111 to 296 s each on 16 vCPUs (AMD EPYC, Intel Xeon)."]}